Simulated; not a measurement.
{"formula": "LaNi9Ge4", "space_group": "I4/mcm", "property": "plasma frequency and Fermi velocity", "method": {"name": "r²SCAN", "program": "The DFT code and BoltzTraP2 26.3.1", "known_error": "In our tests on 28 metals, its plasma frequencies missed the measured ones by 13% in the median and were mostly too high, most of all in the magnets Fe and FeSn, at 1.7 and 2.6 times the measured."}, "notes": ["BoltzTraP2 interpolated the bands from 7200 irreducible k-points. The sums over the Fermi surface are at 300 K, without spin–orbit coupling. The plasma frequency is Drude's, unscreened. All electrons are taken to have one mean free path λ, which isn't calculated. Correlations that make electrons heavier are left out."], "values": {"plasma_frequency_eV": 2.8, "rms_fermi_velocity_1e5_m_per_s": 2.15, "resistivity_times_mean_free_path_1e-16_ohm_m2": 14.9, "lowest_plasma_frequency_eV": 2.57, "highest_plasma_frequency_eV": 3.2, "resistivity_times_mean_free_path_along_best_axis_1e-16_ohm_m2": 11.3, "resistivity_times_mean_free_path_along_worst_axis_1e-16_ohm_m2": 17.7}, "structure": {"cell": {"a": 7.924, "c": 11.67}, "sites": [["La", "4a", 0, 0, 0.25], ["Ni", "4d", 0, 0.5, 0], ["Ni", "16k", 0.0668, 0.2055, 0], ["Ni", "16l", 0.1238, 0.6238, 0.3185], ["Ge", "16l", 0.1737, 0.6737, 0.121]], "relaxed_in": "r²SCAN", "starting_structure": "a calculated one from the Materials Project"}, "ground_state": {"method": "r²SCAN", "program": "dft", "energy_above_hull_meV_per_atom": 12, "magnetic_order": "none"}, "notes_on_the_results": {"notes": ["The plasma frequency is 2.57 eV in the ab plane and 3.20 along c, with a root mean square of 2.80. On their own k-mesh, these sums have 0.85 states per eV and atom at the Fermi level.", "The resistivity times λ is 17.7 × 10⁻¹⁶ Ω m² in the ab plane and 11.3 along c, with a harmonic mean of 14.9."]}, "run_times": {"this_property": ["r²SCAN single point with band energies, 36 runs (28 atoms, 5×5×5 k-mesh): from 24 s (bands at 27 k-points) to 4.0 min (bands at 320 k-points) on 16 vCPUs, summing to 76 min.", "BoltzTraP2, band interpolation and Boltzmann transport, 6 runs (28 atoms, 15 bands): from 3 s (27 irreducible k-points) to 56 s (2,601 irreducible k-points) on 4 vCPUs (AMD EPYC), summing to 80 s.", "BoltzTraP2, band interpolation and Boltzmann transport (28 atoms, 15 bands, 7,200 irreducible k-points): 4.3 min on 32 vCPUs (Intel Xeon).", "Together these used 23 vCPU-hours."]}}